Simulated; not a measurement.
{"formula": "Cd2GeSiP4", "space_group": "I-4", "property": "vacancy", "of": {"defect": "Ge vacancy", "ends_as": "P on Ge's site beside a vacancy of P", "charge": 0}, "method": {"name": "r²SCAN supercell, relaxed in a fixed cell", "program": "dft", "known_error": "In 25 pure metals the vacancy's energy was 0.3 eV from the measured one on average and up to 1.1 eV off, and five vacancies other than O's in compounds with a gap were 0.2 to 1.1 eV too low; no alloy or metallic compound was checked, and of magnetic compounds only two oxides, whose O vacancies were 0.3 and 0.9 eV too high."}, "notes": ["It is in a supercell of 64 atoms that repeats every 11.5 Å.", "In the compound the chemical potential of Ge is at most its element's, and wherever it is lower, the vacancy costs less by as much.", "Only the neutral defect was calculated, though in a crystal with a gap a charged one may cost less.", "The remaining notes are on the crystal's structure and ground state.", "The gap in r²SCAN is typically 20 to 30% too narrow, by our tests."], "caution": "Some of these results are doubtful; see the notes after them.", "structure": {"cell": {"a": 5.728, "c": 10.65}, "sites": [["Cd", "2a", 0, 0, 0], ["Cd", "2c", 0, 0.5, 0.25], ["Ge", "2b", 0, 0, 0.5], ["Si", "2d", 0, 0.5, 0.75], ["P", "8g", 0.2101, 0.2561, 0.628]], "relaxed_in": "r²SCAN", "starting_structure": "a calculated one from the Open Quantum Materials Database"}, "values": {"formation_energy_with_its_atom_put_in_its_element_eV": 2.34, "element_as": "Ge (space group Fd-3m)", "change_of_net_moment_muB": 0.0}, "ground_state": {"method": "r²SCAN", "program": "dft", "energy_above_hull_meV_per_atom": 0, "magnetic_order": "none"}, "notes_on_the_results": {"notes": ["With no atom moved, it would take 4.98 eV in a run without spin, and perhaps far less with spin.", "Relaxing moves the nearest atoms: 4 P by up to 2.21 Å inwards. One P atom moves into the empty site and leaves its own, so the defect is an antisite beside a vacancy of P. The distances that shorten by 0.4 Å or more, to under 3.6 Å, are 3 P–P from 3.82 to 2.24 Å and 1 Cd–Si from 3.91 to 2.85 Å.", "The crystal's gap in r²SCAN is 1.62 eV, and the vacancy leaves no level deep in it, and no free electrons or holes. Its empty levels lie down to about 0.1 eV under the conduction band.", "A learned potential (PET-OMat) gave DFT its first guess. It also pushed the atoms around this vacancy to look for other minima, and the lowest that it reached in that way led DFT to the form that counts. Such a search can miss a still lower one. Five further starting structures for DFT had a new bond or two between the vacancy's anions, or one anion moved into the empty site. Those gave no clearly lower form. Also relaxed: the same site from a starting structure with bonded anions, 1.51 eV higher (its largest move is P's 0.85 Å and its shortest new contact is P–P at 2.32 Å); the same site from the undistorted crystal, 1.53 eV higher (its largest move is P's 0.74 Å and its shortest new contact is P–P at 2.33 Å)."]}, "run_times": {"this_property": ["The learned potential PET-OMat, relaxations of a supercell with a vacancy (63 atoms, 1 defect position): 28 s on 16 vCPUs (Intel Xeon).", "r²SCAN relaxation in a fixed cell, 8 runs (9 k-points): from 29 s (63 atoms, 5 steps) to 2.0 min (63 atoms, 14 steps) on 16 vCPUs, summing to 10 min.", "r²SCAN single point, 16 runs (63 atoms): from 18 s (9 k-points) to 98 s (9 k-points, spin-polarised) on 16 vCPUs, summing to 13 min.", "r²SCAN single point, 2 runs (8 atoms): 8 s (128 k-points) and 10 s (72 k-points) on 4 vCPUs (Intel Xeon).", "Together these used 6.4 vCPU-hours.", "Its runs, timed or not, include those on the perfect crystal, but not any shared ones behind its element's energy."]}}